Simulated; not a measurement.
{"formula": "MgTiPdIn", "space_group": "P4mm", "property": "optical response and colour of a metal", "method": {"name": "r²SCAN", "program": "dft", "known_error": "In our tests on 21 metals, its reflectance near 633 nm missed the measured one by 4 percentage points in the median, but by 19 to 28 in copper, TiN and AuAl₂, and in an earlier test by 38 in VN."}, "notes": ["The spectrum is that of independent particles, without local fields or spin–orbit coupling. The free electrons' damping isn't calculated, but taken as 0.1 eV. The transitions between bands are smeared by 0.1 eV, and their lifetimes, which would smooth peaks and dips, are left out.", "A reflectance is a flat surface's at normal incidence, and the colour is that of its mirror reflection in daylight. They and ε are means over polarisations. The film is free-standing and has that mean ε, and the sunlight is AM1.5G. The sphere is far smaller than the wavelength, and a value for a range is a mean over photon energy. The dip is the lowest clear local minimum from 390 to 750 nm, and its place is only rough.", "These are the figures of the magnetic order that is given, and can change much with that order. The plasma energy and colour can be far off if the moments are false.", "The lowest plasmon is taken as the first energy at which ε₁ rises through zero with an ε₂ under 2, or under 5 if that zero is sharp. The strongest peak of energy loss can lie far higher. Over 8 eV ε₁ often grazes zero, so the plasmon can be many eV wide, and another zero could have counted. Its energy hasn't been tested against measurement.", "The remaining notes are on the crystal's structure and ground state.", "r²SCAN can give a metal moments that are too large, or that the real one lacks, and can choose the wrong order."], "caution": "The crystal's structure or ground state is in some doubt; see the notes after the results.", "structure": {"cell": {"a": 3.059, "c": 7.768}, "sites": [["Mg", "1a", 0, 0, 0], ["Ti", "1a", 0, 0, 0.429], ["Pd", "1b", 0.5, 0.5, 0.2167], ["In", "1b", 0.5, 0.5, 0.7004]], "relaxed_in": "r²SCAN", "starting_structure": "a calculated one from the Alexandria database"}, "values": {"unscreened_plasma_energy_of_free_electrons_eV": 4.39, "least_unscreened_plasma_energy_over_polarisations_eV": 4.01, "polarisation_of_plasmon_and_onset": "across c", "lowest_plasmon_eV": 12.39, "interband_onset_eV": null, "reflectance_percent": {"450 nm": 55, "550 nm": 52, "633 nm": 52, "650 nm": 53}, "permittivity_at_633_nm": {"ε1": 3.0, "ε2": 21}, "dip_in_reflectance": {"wavelength_nm": 520, "reflectance_percent": 50}, "interband_ε2": {"0.5 eV": 36, "0.75 eV": 38, "1 eV": 25, "1.25 eV": 26, "1.5 eV": 26, "2 eV": 21, "3 eV": 23, "5 eV": 6.5}, "colour_CIELAB": {"L*": 77, "a*": 3, "b*": -3, "C*": 4}, "sunlight_absorbed_by_an_opaque_piece_percent": 43, "daylight_through_a_10_nm_film_percent": 21, "width_of_hyperbolic_range_eV": 0.0, "absorption_of_a_small_sphere_in_water_um2_per_um3": {"400 to 700 nm": 11, "700 to 1350 nm": 5.2}, "mean_interband_ε2_from_800_to_2500_nm": 30}, "ground_state": {"method": "r²SCAN", "program": "dft", "energy_above_hull_meV_per_atom": 66, "magnetic_order": "ferromagnetic", "kind_of_order_is_decided_in_this_method": false}, "notes_on_the_results": {"notes": ["The free electrons' plasma energy is 4.39 eV (4.6 across c and 4.0 along c). The plasmon is given for light polarised across c, where the crystal conducts best. That polarisation's ε₁ first rises through zero at 1.02 eV, but with an ε₂ of 23 that is too damped to count as a plasmon. The lowest zero that is sharp, or has little loss, is the plasmon at 12.39 eV.", "For light polarised across c, the ε₂ of the transitions between bands is already over 1 at 0.3 eV, the lowest energy that is looked at, so no onset is given. A clear window, in which it stays under 1 just above the plasmon, is looked for only where the plasmon lies under 5 eV.", "At 633 nm, depending on the polarisation, it reflects 53% across c and 51% along c, a contrast of 3 points by the unrounded values.", "The absorption of a small sphere of it in water has no strong, clear peak between 0.5 and 5 eV, but rises to 73 μm² per μm³ by 5 eV. The sphere's plasmon needs ε₁ near −3.5 and a small ε₂.", "From 1.02 eV to 1.52 eV, ε₁ is negative for one polarisation and positive for another, and that is the widest of several such stretches. But to count as hyperbolic it has to be larger in size than ε₂ in both, and no such range is 0.05 eV wide. Within that stretch it comes nearest at 1.07 eV, where ε is 3.1 + 23i across c and −3.7 + 32i along c.", "The remaining notes are on the crystal's structure and ground state.", "The magnetic order is undecided, since the lowest states are too close to rank with confidence."]}, "run_times": {"this_property": ["r²SCAN single point with independent-particle optics (4 atoms, 3,072 k-points, 1,536-point k-mesh for the optics, 60 bands, k·p interpolation between the k-points, spin-polarised): 4.4 min on 4 vCPUs (Intel Xeon)."]}}